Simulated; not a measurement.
{"formula": "Ba2Ta2O7", "space_group": "Cmcm", "property": "shifts of the vibrations at Γ with pressure", "method": {"name": "harmonic modes at Γ, from force constants by perturbation theory in r²SCAN, in cells with 2% less and more volume, with the shape and atoms relaxed", "program": "Our DFT code, with our own scripts for the modes and their slopes", "known_error": "In our tests on 14 insulators without moments, half of 62 measured slopes, all under 10 cm⁻¹ per GPa, were met within 0.4, and nine in ten within 1.1."}, "notes": ["A Grüneisen parameter is −d ln ν/d ln V, and a slope is that times the frequency over the bulk modulus, both at zero pressure and 0 K.", "Under 50 cm⁻¹ neither a Grüneisen parameter nor a slope counts as a value, since a small error in the forces can change them much.", "In our tests, two codes' Grüneisen parameters differed by up to 0.15 for lines above 170 cm⁻¹, and mostly by up to 0.4 for those from 90 to 150, and none under 90 was compared. For a line near 90 cm⁻¹ that pressure softens fast, they were −5.9 and −4.4.", "Polar modes are taken at their transverse frequencies.", "The values leave out spin–orbit coupling.", "The remaining notes are on the crystal's structure and ground state.", "In a wide-gap oxide of Ti, V, Nb, Ta, Mo or W, the gap in r²SCAN is typically 0 to 15% below the measured edge of absorption, by our tests."], "caution": "Some of these results are doubtful; see the notes after them.", "structure": {"cell": {"a": 4.042, "b": 27.365, "c": 5.882}, "sites": [["Ba", "4c", 0, 0.2962, 0.25], ["Ba", "4c", 0, 0.5528, 0.25], ["Ta", "4c", 0, 0.1614, 0.25], ["Ta", "4c", 0, 0.9436, 0.25], ["O", "4a", 0, 0, 0], ["O", "4c", 0, 0.45, 0.25], ["O", "4c", 0, 0.6518, 0.25], ["O", "8f", 0, 0.1012, 0.5022], ["O", "8f", 0, 0.2071, 0.022]], "relaxed_in": "r²SCAN", "starting_structure": "a calculated one from the Materials Project"}, "values": {"highest_mode_slope_cm-1_per_GPa": 5.7, "highest_mode_gruneisen_parameter": 0.62, "least_gruneisen_parameter_of_modes_from_50_cm-1": -0.2, "modes": [{"frequency_cm-1": 20, "symmetry": "B1u", "allowed_in": "infrared", "gruneisen_parameter": null, "slope_cm-1_per_GPa": null, "kinetic_energy_and_motion": "Ba 49%, O 36%, Ta 16%"}, {"frequency_cm-1": 50, "symmetry": "B3g", "allowed_in": "Raman", "gruneisen_parameter": null, "slope_cm-1_per_GPa": null, "kinetic_energy_and_motion": "Ta 57%, Ba 33%"}, {"frequency_cm-1": 52, "symmetry": "B1g", "allowed_in": "Raman", "gruneisen_parameter": 4.2, "slope_cm-1_per_GPa": 2.3, "kinetic_energy_and_motion": "Ta 76%, Ba 20%"}, {"frequency_cm-1": 56, "symmetry": "B3u", "allowed_in": "infrared", "gruneisen_parameter": 2.6, "slope_cm-1_per_GPa": 1.5, "kinetic_energy_and_motion": "Ta 70%, Ba 26%"}, {"frequency_cm-1": 66, "symmetry": "Ag", "allowed_in": "Raman", "gruneisen_parameter": 0.6, "slope_cm-1_per_GPa": 0.4, "kinetic_energy_and_motion": "Ba 82%, Ta 16%"}, {"frequency_cm-1": 70, "symmetry": "B1g", "allowed_in": "Raman", "gruneisen_parameter": 3.4, "slope_cm-1_per_GPa": 2.5, "kinetic_energy_and_motion": "Ta 91%"}, {"frequency_cm-1": 71, "symmetry": "B2u", "allowed_in": "infrared", "gruneisen_parameter": 3.1, "slope_cm-1_per_GPa": 2.4, "kinetic_energy_and_motion": "Ba 83%"}, {"frequency_cm-1": 74, "symmetry": "B3g", "allowed_in": "Raman", "gruneisen_parameter": 0.7, "slope_cm-1_per_GPa": 0.5, "kinetic_energy_and_motion": "Ba 66%, Ta 26%"}, {"frequency_cm-1": 92, "symmetry": "B3u", "allowed_in": "infrared", "gruneisen_parameter": 5.6, "slope_cm-1_per_GPa": 5.5, "kinetic_energy_and_motion": "Ba 48%, Ta 45%"}, {"frequency_cm-1": 106, "symmetry": "B1u", "allowed_in": "infrared", "gruneisen_parameter": 4.1, "slope_cm-1_per_GPa": 4.6, "kinetic_energy_and_motion": "Ba 42%, O 40%, Ta 19%"}, {"frequency_cm-1": 110, "symmetry": "B1g", "allowed_in": "Raman", "gruneisen_parameter": 1.1, "slope_cm-1_per_GPa": 1.2, "kinetic_energy_and_motion": "Ba 91%"}, {"frequency_cm-1": 112, "symmetry": "B1g", "allowed_in": "Raman", "gruneisen_parameter": 3.1, "slope_cm-1_per_GPa": 3.7, "kinetic_energy_and_motion": "Ba 72%, Ta 24%"}, {"frequency_cm-1": 113, "symmetry": "Ag", "allowed_in": "Raman", "gruneisen_parameter": 1.1, "slope_cm-1_per_GPa": 1.3, "kinetic_energy_and_motion": "Ba 77%, Ta 19%"}, {"frequency_cm-1": 115, "symmetry": "B1u", "allowed_in": "infrared", "gruneisen_parameter": 6.0, "slope_cm-1_per_GPa": 7.3, "kinetic_energy_and_motion": "O 48%, Ta 26%, Ba 26%"}, {"frequency_cm-1": 115, "symmetry": "B3u", "allowed_in": "infrared", "gruneisen_parameter": 2.3, "slope_cm-1_per_GPa": 2.8, "kinetic_energy_and_motion": "Ba 58%, Ta 35%"}, {"frequency_cm-1": 122, "symmetry": "Ag", "allowed_in": "Raman", "gruneisen_parameter": 1.8, "slope_cm-1_per_GPa": 2.3, "kinetic_energy_and_motion": "Ta 72%"}, {"frequency_cm-1": 128, "symmetry": "B3g", "allowed_in": "Raman", "gruneisen_parameter": 1.7, "slope_cm-1_per_GPa": 2.3, "kinetic_energy_and_motion": "Ba 56%, Ta 22%, O 22%"}, {"frequency_cm-1": 133, "symmetry": "B2u", "allowed_in": "infrared", "gruneisen_parameter": 1.2, "slope_cm-1_per_GPa": 1.7, "kinetic_energy_and_motion": "Ba 65%, Ta 33%"}, {"frequency_cm-1": 157, "symmetry": "B3u", "allowed_in": "infrared", "gruneisen_parameter": 3.0, "slope_cm-1_per_GPa": 4.9, "kinetic_energy_and_motion": "O 79%, Ba 21%"}, {"frequency_cm-1": 160, "symmetry": "B1u", "allowed_in": "infrared", "gruneisen_parameter": 1.3, "slope_cm-1_per_GPa": 2.3, "kinetic_energy_and_motion": "Ta 48%, O 28%, Ba 25%"}, {"frequency_cm-1": 161, "symmetry": "B2u", "allowed_in": "infrared", "gruneisen_parameter": 0.8, "slope_cm-1_per_GPa": 1.4, "kinetic_energy_and_motion": "Ta 75%, O 15%"}, {"frequency_cm-1": 173, "symmetry": "B3g", "allowed_in": "Raman", "gruneisen_parameter": 0.89, "slope_cm-1_per_GPa": 1.6, "kinetic_energy_and_motion": "Ta 36%, O 34%, Ba 30%"}, {"frequency_cm-1": 177, "symmetry": "B1u", "allowed_in": "infrared", "gruneisen_parameter": 1.01, "slope_cm-1_per_GPa": 1.9, "kinetic_energy_and_motion": "O 72%, Ta 16%"}, {"frequency_cm-1": 192, "symmetry": "Ag", "allowed_in": "Raman", "gruneisen_parameter": 1.07, "slope_cm-1_per_GPa": 2.2, "kinetic_energy_and_motion": "Ta 59%, Ba 25%, O 15%"}, {"frequency_cm-1": 214, "symmetry": "B3g", "allowed_in": "Raman", "gruneisen_parameter": 1.14, "slope_cm-1_per_GPa": 2.6, "kinetic_energy_and_motion": "O 84%"}, {"frequency_cm-1": 221, "symmetry": "B1g", "allowed_in": "Raman", "gruneisen_parameter": 2.01, "slope_cm-1_per_GPa": 4.7, "kinetic_energy_and_motion": "O 95%"}, {"frequency_cm-1": 229, "symmetry": "B1u", "allowed_in": "infrared", "gruneisen_parameter": 1.79, "slope_cm-1_per_GPa": 4.4, "kinetic_energy_and_motion": "O 90%"}, {"frequency_cm-1": 255, "symmetry": "B3g", "allowed_in": "Raman", "gruneisen_parameter": 0.94, "slope_cm-1_per_GPa": 2.5, "kinetic_energy_and_motion": "O 91%"}, {"frequency_cm-1": 270, "symmetry": "Au", "allowed_in": "neither Raman nor infrared", "gruneisen_parameter": -0.2, "slope_cm-1_per_GPa": -0.6, "kinetic_energy_and_motion": "O 100%"}, {"frequency_cm-1": 276, "symmetry": "B2u", "allowed_in": "infrared", "gruneisen_parameter": 0.04, "slope_cm-1_per_GPa": 0.1, "kinetic_energy_and_motion": "O 97%"}, {"frequency_cm-1": 280, "symmetry": "B3u", "allowed_in": "infrared", "gruneisen_parameter": 1.64, "slope_cm-1_per_GPa": 4.9, "kinetic_energy_and_motion": "O 93%"}, {"frequency_cm-1": 285, "symmetry": "B1u", "allowed_in": "infrared", "gruneisen_parameter": 0.09, "slope_cm-1_per_GPa": 0.3, "kinetic_energy_and_motion": "O 94%"}, {"frequency_cm-1": 293, "symmetry": "B2g", "allowed_in": "Raman", "gruneisen_parameter": -0.1, "slope_cm-1_per_GPa": -0.3, "kinetic_energy_and_motion": "O 100%"}, {"frequency_cm-1": 297, "symmetry": "B3g", "allowed_in": "Raman", "gruneisen_parameter": 0.17, "slope_cm-1_per_GPa": 0.5, "kinetic_energy_and_motion": "O 83%"}, {"frequency_cm-1": 312, "symmetry": "B1u", "allowed_in": "infrared", "gruneisen_parameter": 0.13, "slope_cm-1_per_GPa": 0.4, "kinetic_energy_and_motion": "O 91%"}, {"frequency_cm-1": 326, "symmetry": "Ag", "allowed_in": "Raman", "gruneisen_parameter": 0.27, "slope_cm-1_per_GPa": 0.9, "kinetic_energy_and_motion": "O 98%"}, {"frequency_cm-1": 330, "symmetry": "Au", "allowed_in": "neither Raman nor infrared", "gruneisen_parameter": 0.2, "slope_cm-1_per_GPa": 0.7, "kinetic_energy_and_motion": "O 100%"}, {"frequency_cm-1": 332, "symmetry": "B2u", "allowed_in": "infrared", "gruneisen_parameter": 0.7, "slope_cm-1_per_GPa": 2.5, "kinetic_energy_and_motion": "O 82%, Ta 16%"}, {"frequency_cm-1": 336, "symmetry": "B1g", "allowed_in": "Raman", "gruneisen_parameter": 1.98, "slope_cm-1_per_GPa": 7.1, "kinetic_energy_and_motion": "O 96%"}, {"frequency_cm-1": 341, "symmetry": "B3u", "allowed_in": "infrared", "gruneisen_parameter": 0.29, "slope_cm-1_per_GPa": 1.1, "kinetic_energy_and_motion": "O 96%"}, {"frequency_cm-1": 347, "symmetry": "Au", "allowed_in": "neither Raman nor infrared", "gruneisen_parameter": 0.21, "slope_cm-1_per_GPa": 0.8, "kinetic_energy_and_motion": "O 100%"}, {"frequency_cm-1": 359, "symmetry": "B3g", "allowed_in": "Raman", "gruneisen_parameter": 0.05, "slope_cm-1_per_GPa": 0.2, "kinetic_energy_and_motion": "O 80%, Ta 18%"}, {"frequency_cm-1": 359, "symmetry": "Ag", "allowed_in": "Raman", "gruneisen_parameter": 0.48, "slope_cm-1_per_GPa": 1.8, "kinetic_energy_and_motion": "O 93%"}, {"frequency_cm-1": 367, "symmetry": "B2g", "allowed_in": "Raman", "gruneisen_parameter": 1.15, "slope_cm-1_per_GPa": 4.5, "kinetic_energy_and_motion": "O 100%"}, {"frequency_cm-1": 374, "symmetry": "B2u", "allowed_in": "infrared", "gruneisen_parameter": 0.61, "slope_cm-1_per_GPa": 2.4, "kinetic_energy_and_motion": "O 95%"}, {"frequency_cm-1": 424, "symmetry": "Ag", "allowed_in": "Raman", "gruneisen_parameter": 0.52, "slope_cm-1_per_GPa": 2.3, "kinetic_energy_and_motion": "O 94%"}, {"frequency_cm-1": 433, "symmetry": "B2u", "allowed_in": "infrared", "gruneisen_parameter": 0.66, "slope_cm-1_per_GPa": 3.0, "kinetic_energy_and_motion": "O 95%"}, {"frequency_cm-1": 438, "symmetry": "Ag", "allowed_in": "Raman", "gruneisen_parameter": 0.46, "slope_cm-1_per_GPa": 2.1, "kinetic_energy_and_motion": "O 89%"}, {"frequency_cm-1": 457, "symmetry": "B2u", "allowed_in": "infrared", "gruneisen_parameter": 0.37, "slope_cm-1_per_GPa": 1.8, "kinetic_energy_and_motion": "O 99%"}, {"frequency_cm-1": 465, "symmetry": "B1g", "allowed_in": "Raman", "gruneisen_parameter": 1.53, "slope_cm-1_per_GPa": 7.5, "kinetic_energy_and_motion": "O 100%; stretches Ta–O"}, {"frequency_cm-1": 483, "symmetry": "B3u", "allowed_in": "infrared", "gruneisen_parameter": 1.29, "slope_cm-1_per_GPa": 6.6, "kinetic_energy_and_motion": "O 100%; stretches Ta–O"}, {"frequency_cm-1": 487, "symmetry": "B1u", "allowed_in": "infrared", "gruneisen_parameter": 1.06, "slope_cm-1_per_GPa": 5.5, "kinetic_energy_and_motion": "O 98%; stretches Ta–O"}, {"frequency_cm-1": 500, "symmetry": "B1g", "allowed_in": "Raman", "gruneisen_parameter": 1.24, "slope_cm-1_per_GPa": 6.6, "kinetic_energy_and_motion": "O 100%; stretches Ta–O"}, {"frequency_cm-1": 515, "symmetry": "B3u", "allowed_in": "infrared", "gruneisen_parameter": 1.09, "slope_cm-1_per_GPa": 5.9, "kinetic_energy_and_motion": "O 100%; stretches Ta–O"}, {"frequency_cm-1": 547, "symmetry": "B2u", "allowed_in": "infrared", "gruneisen_parameter": 1.16, "slope_cm-1_per_GPa": 6.7, "kinetic_energy_and_motion": "O 95%; stretches Ta–O"}, {"frequency_cm-1": 591, "symmetry": "B1u", "allowed_in": "infrared", "gruneisen_parameter": 1.41, "slope_cm-1_per_GPa": 8.8, "kinetic_energy_and_motion": "O 96%; stretches Ta–O"}, {"frequency_cm-1": 598, "symmetry": "B3g", "allowed_in": "Raman", "gruneisen_parameter": 1.43, "slope_cm-1_per_GPa": 9.1, "kinetic_energy_and_motion": "O 96%; stretches Ta–O"}, {"frequency_cm-1": 695, "symmetry": "B1u", "allowed_in": "infrared", "gruneisen_parameter": 1.17, "slope_cm-1_per_GPa": 8.6, "kinetic_energy_and_motion": "O 92%; stretches Ta–O"}, {"frequency_cm-1": 726, "symmetry": "B3g", "allowed_in": "Raman", "gruneisen_parameter": 1.43, "slope_cm-1_per_GPa": 11.0, "kinetic_energy_and_motion": "O 92%; stretches Ta–O"}, {"frequency_cm-1": 767, "symmetry": "B2u", "allowed_in": "infrared", "gruneisen_parameter": 0.86, "slope_cm-1_per_GPa": 7.0, "kinetic_energy_and_motion": "O 98%; stretches Ta–O"}, {"frequency_cm-1": 799, "symmetry": "Ag", "allowed_in": "Raman", "gruneisen_parameter": 0.65, "slope_cm-1_per_GPa": 5.5, "kinetic_energy_and_motion": "O 95%; stretches Ta–O"}, {"frequency_cm-1": 865, "symmetry": "B2u", "allowed_in": "infrared", "gruneisen_parameter": 0.63, "slope_cm-1_per_GPa": 5.8, "kinetic_energy_and_motion": "O 97%; stretches Ta–O"}, {"frequency_cm-1": 866, "symmetry": "Ag", "allowed_in": "Raman", "gruneisen_parameter": 0.62, "slope_cm-1_per_GPa": 5.7, "kinetic_energy_and_motion": "O 96%; stretches Ta–O"}], "bulk_modulus_GPa": 94, "percent_change_of_axes_for_1_percent_of_volume": {"a": 0.12, "b": 0.7, "c": 0.18}}, "ground_state": {"method": "r²SCAN", "program": "our DFT code", "energy_above_hull_meV_per_atom": 14, "magnetic_order": "none"}, "notes_on_the_results": {"notes": ["The line at 20 cm⁻¹ would turn imaginary within the range of volume, so its slope holds only close to the relaxed crystal.", "A separate calculation of its harmonic spectrum, by frozen waves, found no imaginary mode at its own wavevectors.", "The remaining notes are on the crystal's structure and ground state.", "Only estimates put some other structures of this formula higher, so one may still be lower. They rest partly on a stored DFT result in VASP's r²SCAN, shifted by a fit to the scale of our DFT code's r²SCAN, and partly on a structure that a learned potential relaxed, and DFT didn't."]}, "run_times": {"this_property": ["Our DFT code, r²SCAN relaxation in a fixed cell, 6 runs (22 atoms, 189 k-points): from 11 s (1 step) to 40 s (5 steps) on 16 vCPUs, summing to 2.8 min.", "Our DFT code, r²SCAN DFPT Γ-point phonons with their ground state, 3 runs (22 atoms, 40 k-points): 45 to 46 s each on 16 vCPUs (AMD EPYC), summing to 2.3 min.", "Together these used 80 vCPU-minutes."]}}